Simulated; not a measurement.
{"formula": "C26H20Eu2N4O18", "space_group": "P-1", "property": "magnetic ordering temperature, exchange couplings and magnons", "method": {"name": "r²SCAN+U (U = 5.4 eV on Eu) linear response, with a classical Monte Carlo", "program": "The DFT code and UppASD 6.0.2", "known_error": "Our tests had too few crystals with such spins to give its error."}, "notes": ["These values belong to the calculated collinear order, which may well not be the real one, and another order would have others.", "The spins are turned slightly, with all the electrons free to relax, and the energy is mapped on E = −Σ J e·e over pairs of unit vectors, so a positive J favours parallel spins.", "The response is on a k-mesh of 36 points, with 712 empty bands and a smearing of 0.05 eV.", "The Curie–Weiss temperature is much rougher than an ordering temperature, and can have the wrong sign where couplings compete.", "With the same couplings, quantum spins S would have mean-field and Curie–Weiss temperatures (S + 1)/S times as large as these classical ones.", "The model leaves out the spins' dipolar energy, which matters where they order at a few kelvin.", "With a U the couplings and magnons may still be too strong. Classical spins order too low, which can hide that in the temperature.", "The remaining notes are on the crystal's structure and ground state.", "r²SCAN puts Eu's filled 4f levels too high, which narrows the gap of a compound of divalent Eu or closes it, and its volume can be 5% too small. It also binds trivalent Eu too weakly, by about 0.6 eV for each Eu atom beyond its usual error, in our test against measurement.", "Beside the open 4f shell of trivalent Ce, Eu or Yb, the gap in r²SCAN+rVV10 usually opens at the 4f levels, and was 4 to 8 times too narrow in our tests on five oxides.", "r²SCAN+rVV10 can choose the wrong magnetic order, or give one to a crystal that really has none."], "caution": "Some of these results are doubtful; see the notes after them.", "structure": {"cell": {"a": 8.325, "b": 9.756, "c": 9.791, "alpha": 101.89, "beta": 108.85, "gamma": 101.69}, "sites": [["N", "2i", 0.1364, 0.3371, 0.0041], ["N", "2i", 0.2658, 0.0579, 0.3401], ["H", "2i", 0.058, 0.1265, 0.0139], ["H", "2i", 0.1422, 0.0218, 0.486], ["H", "2i", 0.2086, 0.5426, 0.9797], ["H", "2i", 0.2143, 0.646, 0.2186], ["H", "2i", 0.2643, 0.6065, 0.6912], ["H", "2i", 0.285, 0.7724, 0.7757], ["H", "2i", 0.3501, 0.8178, 0.0963], ["H", "2i", 0.377, 0.4665, 0.8196], ["H", "2i", 0.3793, 0.2056, 0.7539], ["H", "2i", 0.3832, 0.084, 0.1881], ["Eu", "2i", 0.092, 0.3494, 0.3286], ["C", "2i", 0.0738, 0.7215, 0.4275], ["C", "2i", 0.1346, 0.1952, 0.9695], ["C", "2i", 0.1687, 0.8199, 0.3607], ["C", "2i", 0.1876, 0.9686, 0.4037], ["C", "2i", 0.211, 0.9857, 0.8389], ["C", "2i", 0.2224, 0.1458, 0.8805], ["C", "2i", 0.2224, 0.4338, 0.9517], ["C", "2i", 0.2305, 0.7625, 0.2519], ["C", "2i", 0.3052, 0.8562, 0.1853], ["C", "2i", 0.3117, 0.3884, 0.8627], ["C", "2i", 0.3134, 0.2437, 0.8265], ["C", "2i", 0.3225, 0.0035, 0.2311], ["C", "2i", 0.4881, 0.5086, 0.5763], ["O", "2i", 0.0049, 0.7782, 0.5127], ["O", "2i", 0.0481, 0.3803, 0.0855], ["O", "2i", 0.0731, 0.8983, 0.835], ["O", "2i", 0.0671, 0.5886, 0.3928], ["O", "2i", 0.2237, 0.6677, 0.7576], ["O", "2i", 0.2887, 0.1986, 0.3832], ["O", "2i", 0.3309, 0.485, 0.5701], ["O", "2i", 0.3362, 0.9522, 0.8109], ["O", "2i", 0.3755, 0.4558, 0.307]], "relaxed_in": "r²SCAN+rVV10", "starting_structure": "a measured one from the Crystallography Open Database"}, "values": {"curie_temperature_K": null}, "ground_state": {"method": "r²SCAN+rVV10", "program": "dft", "energy_above_hull_meV_per_atom": 280, "magnetic_order": "ferromagnetic", "kind_of_order_is_decided_in_this_method": false}, "notes_on_the_results": {"notes": ["None of the figures below is given as a value, since its Eu has the moment of the trivalent ion, whose real orbital moment cancels its spin, so that the real crystal may lack the model's spins on Eu.", "In this calculation it is an insulator. Its spins are Eu 6.00 μB, with what they induce around them.", "The chief couplings in meV, each with the first atom's number of such neighbours: Eu–Eu −0.02 (1 at 4.83 Å), −0.03 (1 at 6.26 Å).", "All of one atom's couplings add up to: Eu −0.06 meV. The model fades them out between 7 and 14 Å, and each sum is of the faded ones, though the chief couplings are given whole.", "Cooled in UppASD, the model ends in another collinear order, 0.06 meV per spin below this order. In that state the Eu–Eu pairs at 4.83 Å that are parallel in this order have a mean cosine of −1.00, and the Eu–Eu pairs at 6.26 Å that are parallel in this order have a mean cosine of −1.00.", "In a classical Monte Carlo (UppASD) the cooled state orders at 0.08 K, against 0.23 K in mean field. That state isn't the collinear order that was calculated. Couplings from small turns may not hold so far from the calculated order, so they suggest only that turning some spins would lower it. The Curie–Weiss temperature is −0.24 K for these classical spins.", "In our tests this response put near neighbours' couplings up to about 4 meV too far in favour of the order that it started from. With couplings as weak as these, that can decide whether the order is stable, and raise its temperature and its magnons' energies and speeds.", "The remaining notes are on the crystal's structure and ground state.", "Its Eu has a moment of about 6 μB, which marks it as trivalent, or nearly so. The real trivalent ion has no moment in its ground state, since its orbital moment, which is left out here, cancels its spin. r²SCAN+rVV10 also puts its one empty majority-spin 4f level at or just above the Fermi level, which closes any real gap or makes it far too narrow.", "The magnetic order is undecided, since the lowest states are too close to rank with confidence."]}, "run_times": {"this_property": ["r²SCAN+U single point (70 atoms, 36 k-points, spin-polarised, light settings): 19 s on 16 vCPUs (AMD EPYC).", "r²SCAN+U single point with exchange couplings (70 atoms, 36 k-points, spin-polarised): 23 min on 32 vCPUs (Intel Xeon).", "UppASD, classical Heisenberg Monte Carlo temperature scan with the model's ground state (2 spins and 31 couplings per cell, supercells of some thousands of spins): 30 s on 16 vCPUs (AMD EPYC).", "Together these used 12 vCPU-hours."]}}